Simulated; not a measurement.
{"formula": "AgPdSnSe4", "space_group": "Imma", "property": "optical response and colour of a metal", "method": {"name": "r²SCAN", "program": "dft", "known_error": "In our tests on 21 metals, its reflectance near 633 nm missed the measured one by 4 percentage points in the median, but by 19 to 28 in copper, TiN and AuAl₂, and in an earlier test by 38 in VN."}, "notes": ["The spectrum is that of independent particles, without local fields or spin–orbit coupling. The free electrons' damping isn't calculated, but taken as 0.1 eV. The transitions between bands are smeared by 0.1 eV, and their lifetimes, which would smooth peaks and dips, are left out.", "A reflectance is a flat surface's at normal incidence, and the colour is that of its mirror reflection in daylight. They and ε are means over polarisations. The film is free-standing and has that mean ε, and the sunlight is AM1.5G. The sphere is far smaller than the wavelength, and a value for a range is a mean over photon energy. The dip is the lowest clear local minimum from 390 to 750 nm, and its place is only rough.", "The lowest plasmon is taken as the first energy at which ε₁ rises through zero with an ε₂ under 2, or under 5 if that zero is sharp. The strongest peak of energy loss can lie far higher. Over 8 eV ε₁ often grazes zero, so the plasmon can be many eV wide, and another zero could have counted. Its energy hasn't been tested against measurement."], "values": {"unscreened_plasma_energy_of_free_electrons_eV": 2.58, "least_unscreened_plasma_energy_over_polarisations_eV": 2.29, "polarisation_of_plasmon_and_onset": "along b", "lowest_plasmon_eV": 16.77, "interband_onset_eV": null, "reflectance_percent": {"450 nm": 33, "550 nm": 34, "633 nm": 36, "650 nm": 37}, "permittivity_at_633_nm": {"ε1": 4.3, "ε2": 9.7}, "dip_in_reflectance": {"wavelength_nm": 400, "reflectance_percent": 28}, "interband_ε2": {"0.5 eV": 13, "0.75 eV": 17, "1 eV": 9.9, "1.25 eV": 11, "1.5 eV": 12, "2 eV": 9.5, "3 eV": 7.1, "5 eV": 6.7}, "colour_CIELAB": {"L*": 65, "a*": 4, "b*": 2, "C*": 4}, "sunlight_absorbed_by_an_opaque_piece_percent": 61, "daylight_through_a_10_nm_film_percent": 45, "width_of_hyperbolic_range_eV": 0.0, "absorption_of_a_small_sphere_in_water_um2_per_um3": {"400 to 700 nm": 17, "700 to 1350 nm": 7.7}, "mean_interband_ε2_from_800_to_2500_nm": 13}, "structure": {"cell": {"a": 7.866, "b": 7.936, "c": 10.76}, "sites": [["Ag", "4e", 0, 0.25, 0.6419], ["Pd", "4c", 0.25, 0.25, 0.25], ["Sn", "4a", 0, 0, 0], ["Se", "8h", 0, 0.0357, 0.2472], ["Se", "8i", 0.2392, 0.25, 0.0133]], "relaxed_in": "r²SCAN", "starting_structure": "a calculated one from the Alexandria database"}, "ground_state": {"method": "r²SCAN", "program": "dft", "energy_above_hull_meV_per_atom": 8, "magnetic_order": "none"}, "notes_on_the_results": {"notes": ["The free electrons' plasma energy is 2.58 eV (2.4 along a, 3.0 along b and 2.3 along c). The plasmon is given for light polarised along b, where the crystal conducts best. That polarisation's ε₁ first rises through zero at 0.96 eV, but with an ε₂ of 8.5 that is too damped to count as a plasmon. The lowest zero that is sharp, or has little loss, is the plasmon at 16.77 eV.", "Up to 8 eV, the mean ε₂ of the transitions between bands has local peaks of 18 at 0.7 eV, 13 at 1.4 eV and 9.3 at 4.0 eV. For light polarised along b, the ε₂ of the transitions between bands is already over 1 at 0.3 eV, the lowest energy that is looked at, so no onset is given. A clear window, in which it stays under 1 just above the plasmon, is looked for only where the plasmon lies under 5 eV.", "At 633 nm, depending on the polarisation, it reflects 38% along a, 36% along b and 34% along c, a contrast of 5 points by the unrounded values.", "Between 0.5 and 5 eV, a small sphere of it in water absorbs with its most prominent peak at 2.96 eV, where its cross-section for each volume is 22 μm² per μm³ and ε is 1.2 + 5.6i for the polarisation that absorbs most. By 5 eV that cross-section has risen further, to 48. The sphere's plasmon needs ε₁ near −3.5 and a small ε₂.", "From 6.48 eV to 7.47 eV, ε₁ is negative for one polarisation and positive for another, and that is the widest of several such stretches. But to count as hyperbolic it has to be larger in size than ε₂ in both, and no such range is 0.05 eV wide. Within that stretch it comes nearest at 6.75 eV, where ε is −0.10 + 6.5i along a, −0.66 + 5.6i along b and 0.73 + 6.2i along c."]}, "run_times": {"this_property": ["r²SCAN single point with independent-particle optics (14 atoms, 192 k-points, 48-point k-mesh for the optics, 220 bands, k·p interpolation between the k-points): 2.4 min on 4 vCPUs (AMD EPYC)."]}}